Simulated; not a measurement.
{"formula": "LaAlS3", "space_group": "Pna2_1", "property": "spin–orbit splittings at the band edges", "method": {"name": "r²SCAN with spin–orbit coupling", "program": "dft", "known_error": "In our tests on 11 semiconductors with no atom heavier than tellurium, r²SCAN's split-off energies were typically 5% under the measured ones (in Carrier and Wei, arXiv:cond-mat/0403409), while its gaps are usually too narrow, and its spin splittings have had only one test against measurement (Sakano et al., arXiv:1205.3005)."}, "notes": ["The bands, and so the gap, were made self-consistent with spin–orbit coupling, with no atom moved.", "Coordinates of k are in the reciprocal axes of the conventional cell.", "The remaining notes are on the crystal's structure and ground state.", "The gap in r²SCAN is typically 20 to 30% too narrow, by our tests."], "values": {"r²SCAN_gap_without_the_coupling_eV": 2.85, "r²SCAN_gap_with_the_coupling_eV": 2.83, "valence_top_at": "near k = (0.17, 0, 0)", "conduction_bottom_at": "near k = (0.46, 0, 0)", "valence_spin_splitting_meV": 6, "conduction_spin_splitting_meV": 3}, "structure": {"cell": {"a": 10.437, "b": 21.994, "c": 6.107}, "sites": [["La", "4a", 0.0213, 0.2433, 0], ["La", "4a", 0.2, 0.558, 0.4882], ["La", "4a", 0.2451, 0.919, 0.4911], ["Al", "4a", 0.0226, 0.372, 0.5498], ["Al", "4a", 0.0267, 0.0959, 0.3813], ["Al", "4a", 0.2285, 0.2328, 0.5079], ["S", "4a", 0.0132, 0.3705, 0.19], ["S", "4a", 0.0296, 0.194, 0.5088], ["S", "4a", 0.0324, 0.1092, 0.0113], ["S", "4a", 0.0347, 0.462, 0.7171], ["S", "4a", 0.1449, 0.6749, 0.2213], ["S", "4a", 0.1677, 0.9421, 0.956], ["S", "4a", 0.1864, 0.3179, 0.7049], ["S", "4a", 0.2099, 0.0483, 0.4632], ["S", "4a", 0.2284, 0.7626, 0.6751]], "relaxed_in": "r²SCAN", "starting_structure": "a guess, made by putting other elements into another crystal's structure, and relaxing or resizing it with learned potentials"}, "ground_state": {"method": "r²SCAN", "program": "dft", "energy_above_hull_meV_per_atom": 2, "magnetic_order": "none"}, "notes_on_the_results": {"notes": ["Without the coupling, neither edge is a threefold level that lies clear of the other bands, so no split-off energy is given.", "Spins at the valence edge: the band's two branches lie 6.1 meV apart. The edge lies 0.100 Å⁻¹ from Γ, where time reversal makes them meet, and 12 meV higher than the band there. That is more than the splitting, so the edge has been moved by something else, and no linear coefficient describes it. Close to Γ the band's branches part by 2αk, with α of 0.14 eV Å along [1 0 0] and next to nothing across it, which doesn't count as the edge's.", "Spins at the conduction edge: the band's two branches lie 3.2 meV apart. The edge lies 0.025 Å⁻¹ from the zone-boundary point k = (0.5, 0, 0), where time reversal makes them meet, and 2.4 meV lower than the band there. At that point the level is fourfold, or nearly, so no one linear coefficient describes it. In the directions that were tried, a step of 0.004 Å⁻¹ parts the two levels nearest the gap as an α of up to 0.13 eV Å would, which doesn't count."]}, "run_times": {"this_property": ["r²SCAN+SOC single point with band energies (60 atoms, 8 k-points, with a search for the band edges over many further k-points): 23 min on 16 vCPUs (AMD EPYC)."]}}